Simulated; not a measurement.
{"formula": "DyCu4Al8", "space_group": "I4/mmm", "property": "optical response and colour of a metal", "method": {"name": "r²SCAN", "program": "our DFT code", "known_error": "In our tests on 21 metals, its reflectance near 633 nm missed the measured one by 4 percentage points in the median, but by 19 to 28 in copper, TiN and AuAl₂, and in an earlier test by 38 in VN."}, "notes": ["The spectrum is that of independent particles, without local fields or spin–orbit coupling. The free electrons' damping isn't calculated, but taken as 0.1 eV. The transitions between bands are smeared by 0.1 eV, and their lifetimes, which would smooth peaks and dips, are left out.", "A reflectance is a flat surface's at normal incidence, and the colour is that of its mirror reflection in daylight. They and ε are means over polarisations. The film is free-standing and has that mean ε, and the sunlight is AM1.5G. The sphere is far smaller than the wavelength, and a value for a range is a mean over photon energy. The dip is the lowest clear local minimum from 390 to 750 nm, and its place is only rough.", "r²SCAN puts the filled d bands of Cu too high, so any transitions from them begin too low, in a true metal by some tenths of an eV. The 4f electrons of Dy are held in the core, so every transition from or to them is missing.", "The lowest plasmon is taken as the first energy at which ε₁ rises through zero with an ε₂ under 2, or under 5 if that zero is sharp. The strongest peak of energy loss can lie far higher. Over 8 eV ε₁ often grazes zero, so the plasmon can be many eV wide, and another zero could have counted. Its energy hasn't been tested against measurement.", "The remaining notes are on the crystal's structure and ground state.", "Dy is calculated as trivalent, with its 4f electrons held in the core, so their moment and levels are left out. Its PAW file is pslibrary's, regenerated with an added f projector that was set by agreement with VASP."], "structure": {"cell": {"a": 8.735, "c": 5.089}, "sites": [["Dy", "2a", 0, 0, 0], ["Cu", "8f", 0.25, 0.25, 0.25], ["Al", "8i", 0.3482, 0, 0], ["Al", "8j", 0.281, 0.5, 0]], "relaxed_in": "r²SCAN", "starting_structure": "a calculated one from the Materials Project"}, "values": {"unscreened_plasma_energy_of_free_electrons_eV": 4.49, "least_unscreened_plasma_energy_over_polarisations_eV": 4.42, "polarisation_of_plasmon_and_onset": "none, as they are those of the mean ε", "lowest_plasmon_eV": 16.34, "interband_onset_eV": null, "reflectance_percent": {"450 nm": 66, "550 nm": 65, "633 nm": 63, "650 nm": 63}, "permittivity_at_633_nm": {"ε1": -3.1, "ε2": 33}, "dip_in_reflectance": {"wavelength_nm": 650, "reflectance_percent": 63}, "interband_ε2": {"0.5 eV": 78, "0.75 eV": 76, "1 eV": 52, "1.25 eV": 50, "1.5 eV": 39, "2 eV": 33, "3 eV": 22, "5 eV": 6.5}, "plasmonic_quality_−ε1/ε2_at_633_nm": 0.09, "colour_CIELAB": {"L*": 84, "a*": 0, "b*": -1, "C*": 1}, "sunlight_absorbed_by_an_opaque_piece_percent": 33, "daylight_through_a_10_nm_film_percent": 13, "width_of_hyperbolic_range_eV": 0.0, "absorption_of_a_small_sphere_in_water_um2_per_um3": {"400 to 700 nm": 8.9, "700 to 1350 nm": 3.4}, "mean_interband_ε2_from_800_to_2500_nm": 58}, "ground_state": {"method": "r²SCAN", "program": "our DFT code", "energy_above_hull_meV_per_atom": 0, "magnetic_order_without_4f_moments": "none"}, "notes_on_the_results": {"notes": ["The free electrons' plasma energy is 4.49 eV (4.4 across c and 4.6 along c). With the transitions between bands, the lowest plasmon lies at 16.34 eV, where the mean ε₁ rises through zero and ε₂, with the free electrons' part, is 0.37.", "The mean ε₂ of the transitions between bands is already over 1 at 0.3 eV, the lowest energy that is looked at, so no onset is given. A clear window, in which it stays under 1 just above the plasmon, is looked for only where the plasmon lies under 5 eV.", "At 633 nm, depending on the polarisation, it reflects 61% across c and 67% along c, a contrast of 5 points by the unrounded values.", "The absorption of a small sphere of it in water has no strong, clear peak between 0.5 and 5 eV, but rises to 69 μm² per μm³ by 5 eV. The sphere's plasmon needs ε₁ near −3.5 and a small ε₂.", "From 0.55 eV to 0.66 eV, ε₁ is negative for one polarisation and positive for another. But to count as hyperbolic it has to be larger in size than ε₂ in both, and no such range is 0.05 eV wide. Within that stretch it comes nearest at 0.60 eV, where ε is −15 + 84i across c and 6.0 + 99i along c."]}, "run_times": {"this_property": ["Our DFT code, r²SCAN single point with independent-particle optics (13 atoms, 320 k-points, 65 empty bands): 15 min on 4 vCPUs (AMD EPYC)."]}}